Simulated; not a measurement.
{"formula": "CuMnSb2Se5", "space_group": "Cmc2_1", "property": "magnetic ground state among collinear orders", "method": {"name": "r²SCAN+rVV10", "program": "dft", "known_error": "On metals of V to Ni other than oxides and halides in our tests, it told rightly whether a magnet has a net moment or is an antiferromagnet in 82 of 96, made strong magnets' net moments 14% too large on average, and gave moments to 13 of 22 that have no magnetic order. Its competing phases and elements may have used any of our builds. Put on one zero, their energies agreed within 0.13 meV per atom in nine of ten, but about one magnetic run in fifty ended in another state."}, "notes": ["The moments are spins alone, and a site's is that within a sphere whose radius is about 0.4 of its atom's shortest bond.", "A label such as Se3 counts that element's sites, in the structure's order.", "The values with spin–orbit coupling rest on a further run, with no atom moved and the spins started along c. All the others leave it out.", "The polarisation is averaged over about 0.1 eV.", "Moments that are too large can reverse the polarisation's sign, as they do in iron.", "In our tests, without rVV10, r²SCAN made most magnetic metals' net moments too large, a few by over half. A weak moment can be several times too large, and even a large one may not be real.", "Without a U, r²SCAN+rVV10 can turn an insulating sulfide or selenide with moments into a metal, as r²SCAN did GaV₄S₈ in our tests, though most such metals had no gap in HSE06 either."], "caution": "Some of these results are doubtful; see the notes after them.", "structure": {"cell": {"a": 3.833, "b": 18.411, "c": 12.168}, "sites": [["Cu", "4a", 0, 0.0863, 0], ["Mn", "4a", 0, 0.2972, 0.4602], ["Sb", "4a", 0, 0.3539, 0.801], ["Sb", "4a", 0, 0.4145, 0.1974], ["Se", "4a", 0, 0.0127, 0.1674], ["Se", "4a", 0, 0.1485, 0.453], ["Se", "4a", 0, 0.2098, 0.8141], ["Se", "4a", 0, 0.1995, 0.0986], ["Se", "4a", 0, 0.4546, 0.4038]], "relaxed_in": "r²SCAN+rVV10", "starting_structure": "a calculated one from the Alexandria database"}, "values": {"magnetic_order": "ferromagnetic", "kind_of_order_is_decided_in_this_method": true, "net_moment_μB_per_formula_unit": 4.01, "magnetisation_T": 0.22, "site_moments_μB": {"Cu": -0.08, "Mn": 4.0, "Se3": -0.08, "Se4": -0.08, "Se5": -0.03}, "spin_polarisation_at_fermi_level_percent": 88, "with_spin_orbit": {"sizes_of_spin_moments_μB": {"Mn": 4.01}, "net_spin_moment_μB_per_formula_unit": 4.03}, "without_it_on_the_same_k_points": {"sizes_of_spin_moments_μB": {"Mn": 4.01}, "net_spin_moment_μB_per_formula_unit": 4.02}, "list_of_orders": [{"order": "parallel spins", "energy_meV_per_magnetic_atom": 0}, {"order": "spins opposed in none of the Mn–Mn pairs at 3.83 Å, none at 6.61 Å and all at 9.40 Å", "energy_meV_per_magnetic_atom": 7.3}, {"order": "spins opposed in none of the Mn–Mn pairs at 3.83 Å, 1/4 at 6.61 Å and all at 9.40 Å", "energy_meV_per_magnetic_atom": 16.8}, {"order": "spins opposed in none of the Mn–Mn pairs at 3.83 Å, half at 6.61 Å and all at 9.40 Å", "energy_meV_per_magnetic_atom": 26}, {"order": "spins opposed in all of the Mn–Mn pairs at 3.83 Å, half at 6.61 Å and half at 9.40 Å", "energy_meV_per_magnetic_atom": 41}]}, "ground_state": {"method": "r²SCAN+rVV10", "program": "dft", "energy_above_hull_meV_per_atom": 49}, "notes_on_the_results": {"notes": ["By their coarse meshes of k-points, the list's energies can be several meV off.", "The crystal's relaxation moved far from the starting structure.", "This is the lowest state found from eight collinear starts. The list's distances and energies, per Mn, are from rougher runs with fewer k-points, on the structure relaxed from parallel spins. With the two compared states relaxed and with the full k-points, the best other state lies 4.7 meV per Mn higher. The list leaves out further states, from +27 up.", "By our own fit to the orders' energies, the couplings compete. So a non-collinear order, which this search leaves out, may be lower.", "The minority spin has a gap of 0.78 eV, with the Fermi level within 0.05 eV of its lower edge."]}}